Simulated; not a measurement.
{"material": "amorphous C₈₆H₁₄ at 2.292 g/cm³", "nominal_atomic_percent": {"C": 86.0, "H": 14.0}, "how_its_cells_were_made": "Learned potentials (NEPs) cooled 6 melts of about 114 atoms (starting temperature 4000 K) at 140 to 560 K/ps, at the stated density. Of several coolings of each, the amorphous one of lowest energy was annealed by the learned potential PET-MAD. The amorphous ones were 4 from NEP89. VASP, in r²SCAN+rVV10 without spin, then relaxed each glass's atoms at 0 K. Springs hindered gas molecules from forming while it was hot. The density is an input. So fast a quench leaves far more dangling bonds than a real film has, and the composition may really crystallise or unmix.", "cell": "Number 3 of 4. One cell's values scatter about the glass's.", "atoms_in_the_cell": {"C": 98, "H": 16}, "structure": {"method": "A learned potential's quench, last relaxed in r²SCAN+rVV10 by our DFT code.", "cubic_cell_side_angstrom": 9.526, "positions_angstrom": {"C": [[8.69, 4.81, 7.27], [2.5, 9.07, 9.23], [4.46, 2.57, 4.95], [8.45, 3.13, 2.04], [1.67, 2.05, 5.69], [7.04, 3.16, 5.5], [6.43, 3.4, 7.81], [3.41, 9.52, 3.32], [2.99, 5.72, 4.28], [5.18, 9.51, 7.2], [0.02, 1.29, 7.75], [0.08, 1.64, 4.3], [8.81, 5.86, 4.6], [0.62, 6.49, 4.27], [6.16, 7.08, 2.09], [6.39, 5.57, 1.88], [0.99, 4.06, 4.08], [4.9, 7.36, 3.02], [3.62, 2.74, 7.34], [3.07, 4.38, 0.76], [0.2, 7.59, 9.33], [0.3, 6.85, 8.18], [8.51, 1.02, 8.8], [6.94, 2.15, 4.52], [9.18, 7.89, 0.86], [3.73, 5.46, 9.49], [7.44, 7.59, 2.91], [9.38, 5.57, 8.34], [3.33, 8.74, 5.76], [5.64, 2.29, 1.66], [4.63, 2.81, 6.32], [5.49, 2.25, 4.12], [4.08, 6.22, 5.09], [7.97, 8.29, 1.51], [6.11, 3.26, 0.68], [0.83, 0.8, 5.43], [1.35, 9.02, 4.76], [2.4, 2.0, 0.98], [3.3, 6.9, 7.44], [8.98, 4.39, 4.17], [5.65, 6.17, 7.0], [2.74, 8.99, 4.57], [3.03, 7.83, 1.53], [6.65, 9.06, 4.95], [2.79, 8.15, 6.99], [3.21, 3.02, 0.35], [1.02, 2.75, 4.75], [5.98, 3.19, 6.53], [1.34, 2.56, 1.83], [4.15, 2.83, 8.68], [4.29, 6.26, 6.52], [5.35, 9.16, 4.75], [7.22, 9.38, 6.17], [2.79, 7.73, 0.15], [8.09, 5.4, 6.02], [5.87, 4.77, 0.91], [7.63, 8.71, 3.93], [8.08, 1.61, 3.97], [7.91, 0.45, 3.11], [7.69, 3.99, 8.1], [4.81, 8.92, 3.39], [8.27, 3.88, 9.35], [8.01, 4.07, 5.31], [2.87, 9.18, 1.95], [7.39, 5.2, 2.78], [5.24, 2.76, 2.81], [7.62, 6.3, 3.76], [3.67, 6.9, 2.37], [8.28, 4.2, 2.9], [8.57, 9.11, 6.08], [9.49, 2.28, 1.62], [1.13, 2.23, 7.93], [8.05, 0.29, 1.78], [5.08, 5.48, 9.41], [3.15, 6.66, 8.83], [0.01, 0.49, 6.61], [2.2, 2.42, 7.03], [7.24, 0.6, 8.51], [3.09, 5.7, 2.86], [5.53, 3.05, 8.85], [8.76, 8.42, 4.91], [1.64, 5.36, 4.74], [2.42, 9.16, 7.86], [6.71, 7.25, 9.04], [2.53, 0.49, 0.84], [1.6, 3.76, 2.64], [7.68, 2.94, 0.8], [6.44, 6.37, 4.72], [5.87, 6.29, 8.47], [5.17, 6.59, 4.28], [6.71, 6.04, 6.05], [0.54, 7.97, 4.61], [2.49, 4.66, 2.06], [9.25, 4.84, 0.0], [6.72, 7.71, 0.82], [6.55, 0.24, 7.31], [4.64, 9.19, 5.96], [8.52, 1.44, 0.76]], "H": [[5.95, 1.27, 1.5], [0.26, 5.06, 0.91], [6.57, 0.54, 9.37], [4.87, 3.78, 2.82], [5.46, 9.42, 2.67], [0.48, 1.21, 3.39], [1.17, 2.69, 8.9], [7.42, 7.73, 8.38], [9.44, 4.05, 6.97], [3.51, 2.79, 4.47], [1.61, 5.26, 5.83], [4.57, 0.01, 8.09], [0.46, 7.3, 7.21], [0.66, 6.43, 3.16], [2.36, 0.59, 7.41], [3.49, 1.08, 3.37]]}}, "density": {"method": "It's an input.", "g_per_cm3": 2.29}, "pressure": {"method": "The static pressure at that density, in r²SCAN+rVV10 by our DFT code.", "known_error": "It was within 1.5 GPa of VASP's in 19 films. It depends on the quench, and isn't a prediction of a deposited film's stress.", "gpa": 4.3}, "thermal_conductivity": {"method": "Calculated by the harmonic theory of Allen and Feldman, in r²SCAN+rVV10 without spin, by our plane-wave PAW DFT code. That relaxed the cell's atoms again at its volume, to 0.003 eV/Å, and found its force constants by perturbation theory, at 500 eV and the k-point (¼, ¼, ¼). They were interpolated to 4×4×4 wavevectors. The long-ranged forces of the Born charges are left out in this cell, where the filled and empty levels at that k-point, which may be a defect's, lie within 0.5 eV, and the levels there are smeared by 0.05 eV. A mode's diffusivity sums its couplings to the others by the heat flux, and we gave that sum's delta function a Gaussian's standard deviation of 2.6 meV, which is four spacings of the lower half of the modes. The modes have Bose–Einstein statistics, and the structure is frozen at every temperature. Anharmonicity, the long free paths of sound waves, any electrons' heat and a film's interfaces are left out.", "known_error": "It failed its check, and can read far too low. For 17 films of silicon nitride, silicon and carbon at room temperature, it gave a median 0.7 of the measured value, and 0.4 to 1.0 for eight in ten. It told them apart no better than one constant does. Hydrogenated silicon came out at a third of the measured value, and a bulk diamond-like carbon at under a tenth. Three carbon films read 0.8 to 1.5 at room temperature, and 0.4 to 0.9 at 100 K.", "cautions": ["Some of these results are doubtful; see the notes after them."], "at_300_k_w_per_m_k": 1.54, "along_x_y_and_z_at_300_k_w_per_m_k": [1.35, 1.27, 2.0], "by_temperature_w_per_m_k": {"100 K": 0.416, "150 K": 0.733, "200 K": 1.04, "250 K": 1.31, "300 K": 1.54, "400 K": 1.89, "500 K": 2.13, "600 K": 2.29}, "notes_on_the_results": {"cautions": ["In this cell, halving or doubling the Gaussian changes the value at 100 K by 22%."]}}, "notes_on_the_results": {"remarks": ["2 of the 6 melts ended with crystallites or stacked layers, and are left out."]}, "run_times": ["r²SCAN+rVV10 relaxation, perturbation theory and Allen–Feldman sums in our DFT code (114 atoms): 446 s on 16 vCPUs (AMD EPYC)."]}